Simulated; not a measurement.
{"formula": "Tl3CuNb2Se12", "space_group": "P2_1/c", "property": "the band gap in LAK, TASK, mTASK or HLE17, semilocal stand-ins for a hybrid", "method": {"name": "a meta-GGA made for gaps, starting from the crystal as relaxed in r²SCAN+rVV10", "program": "VASP 6.6.1", "settings": {"functional": "LAK"}, "run_in": "LAK", "in_general": "Each meta-GGA is self-consistent on the ground state's structure and magnetic order, without spin–orbit coupling. Against measured gaps, our mean signed errors for s–p semiconductors and for insulators over 4.5 eV were: TASK +0.1 and −0.5 eV, mTASK +0.4 and +0.5, LAK −0.2 and −2.4, HLE17 −0.3 and −1.7, and r²SCAN −0.6 and −2.5. All were low for oxides with empty d shells, and TASK averaged −0.7 in oxides and fluorides. VASP gives the levels, and our own scripts find the band edges. Any check in GPAW calls Libxc through a wrapper of our own for LAK and HLE17, and makes some of its PAW files afresh."}, "values": {"band_gap_in_LAK_in_eV": 1.35, "excess_of_the_least_direct_gap_over_the_band_gap_in_LAK_in_eV": 0}, "structure": {"cell": {"a": 9.583, "b": 13.257, "c": 16.919, "beta": 117.73}, "sites": [["Tl", "4e", 0.1108, 0.0908, 0.2341], ["Tl", "4e", 0.2436, 0.5778, 0.9962], ["Tl", "4e", 0.3287, 0.1175, 0.8513], ["Cu", "4e", 0.1073, 0.188, 0.4279], ["Nb", "4e", 0.216, 0.7251, 0.2212], ["Nb", "4e", 0.4083, 0.2235, 0.5839], ["Se", "4e", 0.0032, 0.6407, 0.6309], ["Se", "4e", 0.0007, 0.1116, 0.0167], ["Se", "4e", 0.0615, 0.7059, 0.7992], ["Se", "4e", 0.0824, 0.564, 0.1585], ["Se", "4e", 0.1276, 0.2285, 0.573], ["Se", "4e", 0.3325, 0.7209, 0.6189], ["Se", "4e", 0.3512, 0.6587, 0.3947], ["Se", "4e", 0.3626, 0.6019, 0.8239], ["Se", "4e", 0.3606, 0.158, 0.4379], ["Se", "4e", 0.394, 0.0834, 0.0632], ["Se", "4e", 0.3895, 0.0662, 0.6698], ["Se", "4e", 0.4964, 0.6784, 0.2456]], "relaxed_in": "r²SCAN+rVV10", "starting_structure": "a measured one from the Crystallography Open Database"}, "notes_on_the_results": {"notes": ["Band gap in LAK, by VASP, on the structure that r²SCAN+rVV10 gave: 1.35 eV, direct, at Γ.", "Band gap in r²SCAN+rVV10 itself, by our DFT code in the ground state: 1.16 eV, indirect, from a point near k = (0, 0.33, 0) to a point near k = (0.5, 0.45, 0). Here k is in the reciprocal axes of the conventional cell."]}, "run_times": {"this_calculation": ["VASP, LAK ground state and band-edge search (72 atoms, 6 k-points): 5.7 h on 60 vCPUs (Intel Xeon)."]}}